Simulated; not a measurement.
{"formula": "Mg2PdAu4", "space_group": "I4/mmm", "property": "optical response and colour of a metal", "method": {"name": "r²SCAN", "program": "dft", "known_error": "In our tests on 21 metals, its reflectance near 633 nm missed the measured one by 4 percentage points in the median, but by 19 to 28 in copper, TiN and AuAl₂, and in an earlier test by 38 in VN."}, "notes": ["The spectrum is that of independent particles, without local fields or spin–orbit coupling. The free electrons' damping isn't calculated, but taken as 0.1 eV. The transitions between bands are smeared by 0.1 eV, and their lifetimes, which would smooth peaks and dips, are left out.", "A reflectance is a flat surface's at normal incidence, and the colour is that of its mirror reflection in daylight. They and ε are means over polarisations. The film is free-standing and has that mean ε, and the sunlight is AM1.5G. The sphere is far smaller than the wavelength, and a value for a range is a mean over photon energy.", "r²SCAN puts the filled d bands of Au too high, so any transitions from them begin too low, in a true metal by some tenths of an eV.", "The lowest plasmon is taken as the first energy at which ε₁ rises through zero with an ε₂ under 2, or under 5 if that zero is sharp."], "values": {"unscreened_plasma_energy_of_free_electrons_eV": 4.75, "least_unscreened_plasma_energy_over_polarisations_eV": 4.49, "polarisation_of_plasmon_and_onset": "none, as they are those of the mean ε", "lowest_plasmon_eV": null, "interband_onset_eV": null, "reflectance_percent": {"450 nm": 61, "550 nm": 63, "633 nm": 69, "650 nm": 70}, "permittivity_at_633_nm": {"ε1": -12, "ε2": 15}, "interband_ε2": {"0.5 eV": 64, "0.75 eV": 76, "1 eV": 68, "1.25 eV": 39, "1.5 eV": 24, "2 eV": 14, "3 eV": 7.5, "5 eV": 4.5}, "plasmonic_quality_−ε1/ε2_at_633_nm": 0.84, "colour_CIELAB": {"L*": 84, "a*": 2, "b*": 3, "C*": 4}, "sunlight_absorbed_by_an_opaque_piece_percent": 30, "daylight_through_a_10_nm_film_percent": 28, "width_of_hyperbolic_range_eV": 0.0, "absorption_of_a_small_sphere_in_water_um2_per_um3": {"400 to 700 nm": 22, "700 to 1350 nm": 3.3}, "mean_interband_ε2_from_800_to_2500_nm": 55}, "structure": {"cell": {"a": 5.56, "c": 8.254}, "sites": [["Mg", "4c", 0, 0.5, 0], ["Pd", "2a", 0, 0, 0], ["Au", "8f", 0.25, 0.25, 0.25]], "relaxed_in": "r²SCAN", "starting_structure": "a calculated one from the Alexandria database"}, "ground_state": {"method": "r²SCAN", "program": "dft", "energy_above_hull_meV_per_atom": 51, "magnetic_order": "none"}, "notes_on_the_results": {"notes": ["The free electrons' plasma energy is 4.75 eV (4.9 across c and 4.5 along c). The mean ε₁ first rises through zero at 0.68 eV, but with an ε₂ of 74 that is too damped to count as a plasmon. The mean ε has no plasmon up to 21 eV.", "Up to 8 eV, the mean ε₂ of the transitions between bands has a local peak of 82 at 0.8 eV. It is already over 1 at 0.3 eV, the lowest energy that is looked at, so no onset is given.", "At 633 nm, depending on the polarisation, it reflects 68% across c and 71% along c, a contrast of 3 points.", "The absorption of a small sphere of it in water has no strong, clear peak between 0.5 and 5 eV, but rises to 93 μm² per μm³ by 5 eV. The sphere's plasmon needs ε₁ near −3.5 and a small ε₂.", "From 4.76 eV to 8 eV, the highest that is looked at, ε₁ is negative for one polarisation and positive for another, and that is the widest of several such stretches. But to count as hyperbolic it has to be larger in size than ε₂ in both, and no such range is 0.05 eV wide. Within that stretch it comes nearest at 6.36 eV, where ε is −1.3 + 2.9i across c and 0.76 + 3.9i along c."]}, "run_times": {"this_property": ["r²SCAN single point with independent-particle optics (7 atoms, 8×8×8 k-mesh, 101 bands, k·p interpolation between the k-points): 55 s on 4 vCPUs (AMD EPYC)."]}}